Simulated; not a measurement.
{"formula": "CoNi2Rh9", "space_group": "P4/mmm", "property": "relaxed structure and formation energy", "method": {"name": "r²SCAN", "program": "dft", "known_error": "On magnetic metals in our tests, it missed measured formation enthalpies by 0.08 eV per atom and volumes by 2% on average. Its competing phases and elements may have used any of our builds. Put on one zero, their energies agreed within 0.13 meV per atom in nine of ten, but about one magnetic run in fifty ended in another state."}, "notes": ["A learned potential took the relaxation's first steps, and DFT finished it. No distortion of lower symmetry was looked for, except any that an order of spins or orbitals brings, so the crystal may be unstable against one.", "The hull is built from a list of measured and predicted phases of these elements, in the same method. Most of those were relaxed by a learned potential and then loosely by DFT, which in a few left the potential's cell as it was.", "In our tests the cohesive energies of 22 transition metals missed by 0.4 eV per atom on average, and a compound carries its elements' errors in proportion.", "The states at the Fermi level are averaged over about 0.1 eV.", "A label such as Rh1 counts that element's sites, in the structure's order.", "The formation energy is relative to ferromagnetic fcc Co (lower in r²SCAN than its usual form), ferromagnetic fcc Ni and fcc Rh.", "Our list of phases has no other structure of this formula, so none was compared.", "r²SCAN puts the magnetic metals Cr, Fe and Co too low in energy beside many of their compounds, so one that has been made can seem unstable, most of all where that element is among its competing phases. In our tests, the formation energies of CoSb, Co₂P, Zr₂Co, HfCo₂, FeGe, FeSi and Cr₃Si lay about 0.1 to 0.2 eV per atom above measured ones, but those of Pt's alloys with Cr or Fe (CrPt₃, FePt, FePt₃ and Fe₃Pt) lay about as far below.", "r²SCAN can give a metal moments that are too large, or that the real one lacks, and can choose the wrong order."], "values": {"formation_energy_eV_per_atom": 0.019, "energy_above_hull_meV_per_atom": 24, "cohesive_energy_eV_per_atom": 5.23, "band_gap_eV": 0.0, "states_at_fermi_level_per_eV_per_atom": 0.9, "unenhanced_sommerfeld_coefficient_mJ_per_K2_per_mol_of_atoms": 2.11, "density_g_per_cm3": 11.57, "volume_Å3_per_atom": 13.18, "magnetic_order": "ferromagnetic", "kind_of_order_is_decided_in_this_method": true, "net_moment_μB_per_formula_unit": 9.04, "dimensions_of_bonding": 3, "is_polar": false, "nearest_neighbours_Å": {"Co–Rh": 2.64, "Ni–Rh": 2.64, "Rh–Rh": 2.64}, "neighbours": {"Co": "12 Rh (8 at 2.64 and 4 at 2.66 Å) [cuboctahedron]", "Ni": "12 Rh (4 at 2.64 and 8 at 2.66 Å) [cuboctahedron]", "Rh1": "8 Rh at 2.64 Å and 4 Co at 2.66 Å [cuboctahedron]", "Rh2": "4 Ni at 2.64 Å and 8 Rh (4 at 2.65 and 4 at 2.66 Å) [cuboctahedron]", "Rh3": "8 Rh at 2.65 Å and 4 Ni at 2.66 Å [cuboctahedron]", "Rh4": "2 Co at 2.64 Å, 8 Rh (2 at 2.64, 2 at 2.65 and 4 at 2.66 Å) and 2 Ni at 2.66 Å [cuboctahedron]"}, "shortest_distances_of_other_pairs_Å": {"Ni–Ni": 3.72, "Co–Ni": 3.74, "Co–Co": 3.76}, "lowest_mixture_of_other_formulas": [{"formula": "Rh", "share_of_atoms": 0.637}, {"formula": "Ni4Rh", "space_group": "I4/m", "share_of_atoms": 0.208, "formation_energy_eV_per_atom": -0.002, "structure_is_from": "Alexandria"}, {"formula": "Co7Rh6", "space_group": "R-3m", "share_of_atoms": 0.155, "formation_energy_eV_per_atom": -0.029, "structure_is_from": "our own calculations"}], "energy_above_that_mixture_meV_per_atom": 24}, "structure": {"cell": {"a": 3.757, "c": 11.206}, "sites": [["Co", "1a", 0, 0, 0], ["Ni", "2g", 0, 0, 0.3342], ["Rh", "1c", 0.5, 0.5, 0], ["Rh", "2e", 0, 0.5, 0.5], ["Rh", "2h", 0.5, 0.5, 0.3333], ["Rh", "4i", 0, 0.5, 0.166]], "relaxed_in": "r²SCAN", "before_relaxation": {"source": "a calculated one from the Alexandria database", "space_group": "P4/mmm", "cell": {"a": 3.793, "c": 11.374}, "sites": [["Co", "1a", 0, 0, 0], ["Ni", "2g", 0, 0, 0.3351], ["Rh", "1c", 0.5, 0.5, 0], ["Rh", "2e", 0, 0.5, 0.5], ["Rh", "2h", 0.5, 0.5, 0.333], ["Rh", "4i", 0, 0.5, 0.166]]}}, "run_times": {"relaxation_and_ground_state": ["The learned potential PET-OMat, first guess at the structure, which DFT may not use (12 atoms): 8 s on 4 vCPUs (Intel Xeon).", "r²SCAN single point, 7 runs (12 atoms): from 9 s (196 k-points, light settings) to 49 s (196 k-points, spin-polarised, light settings) on 4 vCPUs (Intel Xeon), summing to 2.6 min.", "r²SCAN single point, 12 runs (spin-polarised): from 13 s (24 atoms, 98 k-points, light settings) to 68 s (48 atoms, 64 k-points, light settings) on 16 vCPUs, summing to 5.5 min.", "r²SCAN relaxation, 3 runs (spin-polarised, 4 steps): from 22 s (12 atoms, 256 k-points) to 2.1 min (24 atoms, 507 k-points) on 16 vCPUs (Intel Xeon), summing to 3.0 min.", "r²SCAN single point (24 atoms, 128 k-points, spin-polarised, light settings): 47 s on 16 vCPUs (AMD EPYC).", "r²SCAN single point with band energies (12 atoms, 588 k-points, bands at 149 k-points, spin-polarised): 45 s on 16 vCPUs (Intel Xeon).", "Together these used 2.9 vCPU-hours."]}}